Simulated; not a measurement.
{"formula": "ScTaFeRu", "space_group": "P4mm", "property": "magnetic ground state among collinear orders", "method": {"name": "r²SCAN", "program": "dft", "known_error": "On metals of V to Ni other than oxides and halides in our tests, it told rightly whether a magnet has a net moment or is an antiferromagnet in 82 of 96, made strong magnets' net moments 14% too large on average, and gave moments to 13 of 22 that have no magnetic order. Its competing phases and elements may have used any of our builds. Put on one zero, their energies agreed within 0.13 meV per atom in nine of ten, but about one magnetic run in fifty ended in another state."}, "notes": ["The moments are spins alone, and a site's is that within a sphere whose radius is about 0.4 of its atom's shortest bond.", "The values with spin–orbit coupling rest on a further run, with no atom moved and the spins started along c. All the others leave it out.", "r²SCAN puts the magnetic metals Cr, Fe and Co too low in energy beside many of their compounds, so one that has been made can seem unstable, most of all where that element is among its competing phases.", "Plain r²SCAN's moments in the antiferromagnetic metals that we tested were about right where the measured ones are large, but 1 to 2 μB too high where those are about 2 μB or less. Plain r²SCAN also gives moments, small or large, to many metals that have no magnetic order."], "caution": "Some of these results are doubtful; see the notes after them.", "values": {"magnetic_order": "antiferromagnetic", "kind_of_order_is_decided_in_this_method": false, "net_moment_μB_per_formula_unit": 0.0, "site_moments_μB": {"Sc": [0.14, -0.14], "Ta": [0.17, -0.17], "Fe": [1.1, -1.1], "Ru": [0.04, -0.04]}, "with_spin_orbit": {"sizes_of_spin_moments_μB": {"Ta": 0.17, "Fe": 1.13}}, "without_it_on_the_same_k_points": {"sizes_of_spin_moments_μB": {"Ta": 0.17, "Fe": 1.14}}, "list_of_orders": [{"order": "the ground state's order (spins opposed in none of the Fe–Fe pairs at 3.12 Å and all at 6.31 Å)", "energy_meV_per_magnetic_atom": -6.0}, {"order": "spins opposed in none of the Fe–Fe pairs at 3.12 Å and half at 6.31 Å", "energy_meV_per_magnetic_atom": -5.7}, {"order": "parallel spins on Fe", "energy_meV_per_magnetic_atom": 0}, {"order": "spins opposed in half of the Fe–Fe pairs at 3.12 Å and none at 6.31 Å", "energy_meV_per_magnetic_atom": 8.5}, {"order": "spins opposed in all of the Fe–Fe pairs at 3.12 Å and all at 6.31 Å (0.5 μB on Fe)", "energy_meV_per_magnetic_atom": 54}]}, "structure": {"cell": {"a": 3.127, "c": 6.299}, "sites": [["Sc", "1a", 0, 0, 0], ["Ta", "1a", 0, 0, 0.4865], ["Fe", "1b", 0.5, 0.5, 0.2655], ["Ru", "1b", 0.5, 0.5, 0.732]], "relaxed_in": "r²SCAN", "starting_structure": "a calculated one from the Alexandria database"}, "ground_state": {"method": "r²SCAN", "program": "dft", "energy_above_hull_meV_per_atom": 58}, "notes_on_the_results": {"notes": ["By their coarse meshes of k-points, the list's energies can be several meV off.", "The magnetic order is undecided, since the lowest states are too close to rank with confidence. The values are for one of them. Spins are parallel out to 6.25 Å, and opposed in all of the Fe–Fe pairs at 6.30 Å and in none at 6.99 Å. The spins form alternating (001) layers, 6.3 Å apart.", "This is the lowest state found from 14 collinear starts. The list's distances and energies, per Fe, are from rougher runs with fewer k-points, on the structure relaxed from parallel spins. With the two compared states relaxed and with the full k-points, this state lies 3.9 meV per Fe below the state whose large Fe spins are parallel. The list leaves out further states, from +9.5 up."]}}